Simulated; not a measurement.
{"fragment": "Ta(CH3O)2", "formula": "TaC2H6O2", "face": "ε-TaN(10-11)", "about": "Part of a network of reactions for the thermal atomic layer deposition of TaN on itself. The slab was cut from the crystal at rev-vdW-DF2's lattice (a = 5.210, c = 2.913 Å), and is 9.2 Å thick, with its lowest 58% of atoms held and N outermost. In rev-vdW-DF2 it had the lowest surface energy of 12 endings with the film's own formula, of 4 low-index faces that aren't polar, each in its smallest cell. In rev-vdW-DF2's tests of this slab with Cl, CO and an adatom, a finer k-mesh than the energies' moved an energy of adsorption by up to 0.02 eV (0.7%), a wider cell (where the site was the same) by 0.006 eV (0.3%), and more held layers by 0.03 eV (1.1%), where the percentages are of those energies' mean size. Vibrations are taken on a rigid slab, so by the reduced mass the stretch of a bond to one of its N, other than H's, can be a quarter or more too low. The film is taken to be this form of the crystal, though it may grow in another, or be amorphous.", "method": "Plane-wave PAW DFT. rev-vdW-DF2 made the structures and vibrations, from starts that learned potentials proposed, and r²SCAN+rVV10, optB88-vdW and RPBE are single points on those structures. optB88-vdW is close kin to rev-vdW-DF2, so their agreement shows little, and RPBE has no dispersion, so it binds large fragments too weakly. A star marks what is adsorbed. Each fragment is alone in its cell on a clean face, where a film that grows is crowded and rough. Energies are electronic, with no zero-point energy unless they say so. The slab is Ta48N48, with its lowest 56 atoms held, in a cell of 1.12 nm² by 27.5 Å, with a dipole correction. Its k-mesh is 2×2 shifted for structures and 3×3 shifted for energies, which are extrapolated from a Gaussian smearing of 0.2 eV. Each energy had a search for lower electronic states. rev-vdW-DF2's also tested for a magnet, and the other methods have spin only where it found one. Free molecules and solids were relaxed in rev-vdW-DF2 too, in cells and meshes of their own, and each method has one cutoff for them and the slab. Atoms count as bonded within 1.22 times the sum of their covalent radii plus 0.1 Å, and hollows of different stacking aren't told apart. Wavenumbers are with the slab held still, so by the reduced mass the stretch of a bond to one of its atoms is too low, by up to about half where that atom is much the lighter.", "search": "The learned potential PET-MAD relaxed 112 starts, which were made by docking it at random sites. It then tried 96 changes to the lowest. Another learned potential relaxed 144 more starts. DFT relaxed 5 of the proposed structures.", "known_errors": ["Against 9 binding energies of H, O and small molecules on Ru, Rh and Ir, derived from measurements, the mean absolute error was 0.33 eV (29% of the mean size) in rev-vdW-DF2, 0.49 (43%) in r²SCAN+rVV10, 0.33 (29%) in optB88-vdW and 0.29 (25%) in RPBE. In rev-vdW-DF2, all of them were too strong. RPBE's error is mostly that of NH₃ and two alkanes, which it binds too weakly or not at all. In rev-vdW-DF2, 7 differences between them of over 0.2 eV (0.61 on average) were 25% off, and 100% had the right sign. So rev-vdW-DF2 missed our pass mark (0.2 eV and 25%, with differences under 50% off and 85% right in sign). Trends between faces are barely tested. No measured case had a halogen, a precursor or a large ligand, or was on Mo or a compound.", "In all 26 whole reactions that were checked against tabulated enthalpies (of metal halides, carbonyls and RuO₄), all four methods put the way from the gaseous precursor to the film too far uphill, by a mean 1.6 to 1.9 eV a molecule (47% to 57% of the mean size). Their spread doesn't show this error, and how it's shared among the steps is unknown.", "A random 75 early fragments were searched again, about three times as hard and from another seed. In rev-vdW-DF2 that found a state over 0.1 eV lower (3% of a mean formation energy) in 6 of them, by at most 0.8 eV. The larger ones among them had had about 50 to 65 starts on PET-MAD, where later ones have 112."], "first_starts_that_became_something_else_on_PET-MAD": {"Ta(CH3O)* + CH3O*": 4}, "formation_energy_eV": {"reaction": "Ta(solid) + 2 CH4(g) + 2 H2O(g) → Ta(CH3O)2* + 3 H2(g)", "rev-vdW-DF2": -1.17, "r²SCAN+rVV10": -1.18, "optB88-vdW": -1.43, "RPBE": 0.12, "range": "1.55 eV, 159% of their mean size (0.26 eV without RPBE)", "signs": "differ, but only by RPBE's"}, "in_rev-vdW-DF2": {"bonded": "Ta to 2 N and 4 Ta; O to 1 Ta", "bonds_to_the_slab_Å": {"Ta1–N(s)": [1.98, 2.13], "Ta1–Ta(s)": [2.84, 3.07, 3.08, 3.52], "O11–Ta(s)": [2.11]}, "own_bonds_Å": {"Ta1–O6": 1.89, "C2–O6": 1.4, "Ta1–O11": 2.08, "C7–O11": 1.44}, "bader_charge_e": 0.56, "bader_charges_e": {"Ta1": 1.76, "C2": 0.55, "O6": -1.16, "C7": 0.47, "O11": -1.19}, "work_function_eV": {"clean": 4.28, "with_it": 3.39}, "d_band_centre_of_the_bonded_atoms_when_clean_eV": 0.95, "largest_move_of_a_slab_atom_Å": 0.13, "wavenumbers_cm-1": "30 43 59 73 85 114 133 161 181 191 205 211 374 453 481 1006 1133 1138 1141 1147 1157 1410 1428 1431 1438 1443 1443 2913 2927 2972 2980 2999 3020", "poses_and_their_eV_above_it_on_the_structures_mesh": [["Ta to 2 N and 4 Ta; O to 1 Ta", 0.0], ["Ta to 2 N and 4 Ta; O to 1 Ta", 0.04]], "structure_Å": "Ta1 0.00 0.00 1.08; C2 -0.92 -0.16 4.22; H3 -0.08 -0.31 4.92; H4 -1.68 -0.94 4.40; H5 -1.37 0.83 4.41; O6 -0.47 -0.23 2.89; C7 2.71 0.46 2.67; H8 3.66 1.01 2.54; H9 2.15 0.86 3.52; H10 2.92 -0.61 2.83; O11 1.93 0.64 1.47; Ta(s) -1.57 0.30 -1.27; Ta(s) 0.43 -2.36 -0.85; Ta(s) 0.39 2.90 -0.89; N(s) 0.51 0.84 -0.80; Ta(s) 2.63 0.23 -0.48; N(s) -1.13 -1.31 0.12"}, "run_times": ["a search for a fragment's poses with the learned potential PET-MAD (107 atoms): 1,120 s on 16 vCPUs (Intel Xeon).", "relaxations with a learned potential, and not DFT (107 atoms): 31 s on one shared H100.", "rev-vdW-DF2 relaxation of a slab, 6 runs (96 to 107 atoms): 72 to 1,752 s each on 16 vCPUs (AMD EPYC, Intel Xeon).", "rev-vdW-DF2 single point on a slab, with a search for lower electronic states, 3 runs (96 to 107 atoms): 88 to 821 s each on 16 vCPUs (AMD EPYC, Intel Xeon).", "r²SCAN+rVV10 single point on a slab, with a search for lower electronic states, 2 runs (96 to 107 atoms): 280 to 547 s each on 16 vCPUs (AMD EPYC).", "optB88-vdW single point on a slab, with a search for lower electronic states, 2 runs (96 to 107 atoms): 127 to 161 s each on 16 vCPUs (Intel Xeon).", "RPBE single point on a slab, with a search for lower electronic states, 2 runs (96 to 107 atoms): 103 to 365 s each on 16 vCPUs (Intel Xeon).", "rev-vdW-DF2 force constants of an adsorbate by finite differences in the DFT code, 2 runs (107 atoms): 1,106 to 1,282 s each on 16 vCPUs (AMD EPYC, Intel Xeon)."]}